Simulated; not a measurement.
{"step": "cyclo[CH(O)CH2CH2CHCHCH2CH2CH]* → cyclo[CCH2CH2CH(O)CHCH2CH2CH]* + H*", "face": "Rh(211)", "about": "Part of a network of reactions for the thermal atomic layer deposition of Rh on itself. The slab was cut from the crystal at rev-vdW-DF2's lattice (a = 3.811 Å), and is 8.4 Å thick, with its lowest 50% of atoms held. It has (111) terraces three atoms wide, between (100) steps. In rev-vdW-DF2's tests of this slab with Cl, CO and an adatom, a finer k-mesh than the energies' moved an energy of adsorption by up to 0.02 eV (1.3%), a wider cell (where the site was the same) by 0.006 eV (0.4%), and more held layers by 0.03 eV (1.7%), where the percentages are of those energies' mean size. The clean slab has no moment in rev-vdW-DF2, but r²SCAN+rVV10 has a magnetic state that is 2 meV an atom lower, which isn't used.", "method": "Plane-wave PAW DFT in our DFT code. rev-vdW-DF2 made the structures and vibrations, from starts that learned potentials proposed, and r²SCAN+rVV10, optB88-vdW and RPBE are single points on those structures. optB88-vdW is close kin to rev-vdW-DF2, so their agreement shows little, and RPBE has no dispersion, so it binds large fragments too weakly. A star marks what is adsorbed. Each fragment is alone in its cell on a clean face, where a film that grows is crowded and rough. Energies are electronic, with no zero-point energy unless they say so. The slab is Rh72, with its lowest 36 atoms held, in a cell of 1.07 nm² by 25 Å, with a dipole correction. Its k-mesh is 2×2 shifted for structures and 3×3 for energies, which are extrapolated from a Gaussian smearing of 0.2 eV. Each energy had a search for lower electronic states. rev-vdW-DF2's also tested for a magnet, and the other methods have spin only where it found one. Wavenumbers are with the slab held still, so by the reduced mass the stretch of a bond to one of its atoms is too low, by up to about half where that atom is much the lighter. Reactants and products are each at their lowest found, and apart, from runs that aren't among those timed here. Atoms count as bonded within 1.22 times the sum of their covalent radii plus 0.1 Å, and hollows of different stacking aren't told apart.", "search": "The learned potential PET-MAD began 18 scans and 40 guesses with the bonds half made, and refined the lowest, which it also tried at 24 other places. Another learned potential climbed from 32 copies of the lowest tops. DFT tried 4 of the lowest paths, and a lower one may exist. Moves between sites and conformers are taken to be faster than the step. One calculator jumped between all these structures, which is the likely cause of any warning on its trajectory's energy.", "known_errors": ["Against 15 barriers of small molecules on Ru, Rh, Ir and NiAl, derived from measurements (three are those of functionals that match molecular beams, one of them RPBE), the mean absolute error was 0.41 eV (46% of the mean size) in rev-vdW-DF2, 0.50 (55%) in r²SCAN+rVV10, 0.35 (39%) in optB88-vdW and 0.16 (18%) in RPBE. On average rev-vdW-DF2 put the 7 from the gas 0.56 eV (77%) too low, the 5 splittings on the surface 0.29 eV (31%) too low and the 3 recombinations 0.28 eV (22%) too high. In rev-vdW-DF2, 29 differences between them of over 0.2 eV (0.87 on average) were 58% off, and 86% had the right sign. So rev-vdW-DF2 missed our pass mark (0.2 eV and 25%, with differences under 50% off and 85% right in sign). RPBE met it. Trends between faces are barely tested. No measured case had a halogen, a precursor or a large ligand, or was on Mo or a silicide.", "A random 162 steps were searched again on PET-MAD alone, about three times as hard and from another seed. In rev-vdW-DF2 its top was over 0.1 eV lower (about 14% of a typical barrier) in 24, and that much higher in 11. Only 10 of the lower ones were converged saddles that lead to the products, and those were at most 0.5 eV lower.", "As a test of the program alone, VASP made r²SCAN+rVV10 single points on the same structures for 1099 steps of smaller fragments without spin. Its barriers differed from our DFT code's by a mean 0.004 eV (0.6% of their mean size), and by at most 0.03."], "outcome": "The top is a saddle that was converged on DFT's forces, with a negative curvature along its mode. DFT relaxations from its two sides gave the structures before and after it. Those could stop at 0.05 eV/Å, so either may be a shelf and no true minimum.", "top_above_the_reactants_eV": {"rev-vdW-DF2": 0.39, "r²SCAN+rVV10": 0.45, "optB88-vdW": 0.42, "RPBE": 0.44, "range": "0.06 eV, 14% of their mean size (0.06 eV without RPBE)"}, "reaction_energy_eV": {"rev-vdW-DF2": -0.24, "r²SCAN+rVV10": -0.23, "optB88-vdW": -0.23, "RPBE": -0.21, "range": "0.03 eV, 13% of their mean size (0.01 eV without RPBE)", "signs": "agree"}, "rates": {"about": "By transition-state theory, at kT/h over the highest in free energy of the top and the two sides, with no tunnelling, diffusion or count of equivalent paths. Where two fragments meet, a constant is per site, and is to be multiplied by both coverages. The adsorbate's atoms vibrate harmonically on a rigid slab, with imaginary modes and those under 50 cm⁻¹ raised to that, which understates the entropy of what is loosely bound.", "°C": [200, 300, 400], "forward": {"rev-vdW-DF2_zero_point_change_to_the_top_eV": -0.11, "rev-vdW-DF2_prefactor_over_the_top_at_300_°C_per_s": "3.7e+12", "log10_rate_constant_per_s": {"rev-vdW-DF2": [9.5, 10.1, 10.5], "r²SCAN+rVV10": [9.0, 9.6, 10.1], "optB88-vdW": [9.2, 9.8, 10.3], "RPBE": [9.0, 9.7, 10.2], "range": [0.5, 0.5, 0.4], "range_without_RPBE": [0.5, 0.5, 0.4]}}, "backward": {"rev-vdW-DF2_zero_point_change_to_the_top_eV": 0.01, "rev-vdW-DF2_prefactor_over_the_top_at_300_°C_per_s": "6.8e+12", "log10_rate_constant_per_s": {"rev-vdW-DF2": [5.9, 7.1, 8.0], "r²SCAN+rVV10": [5.5, 6.8, 7.7], "optB88-vdW": [5.7, 7.0, 7.9], "RPBE": [5.8, 7.0, 7.9], "range": [0.4, 0.3, 0.3], "range_without_RPBE": [0.4, 0.3, 0.3]}}}, "in_rev-vdW-DF2": {"apart": {"cyclo[CH(O)CH2CH2CHCHCH2CH2CH]*": "O to 1 Rh; C to 1 Rh (×2); H to 1 Rh (×2); C to 2 Rh", "H*": "H to 2 Rh", "cyclo[CCH2CH2CH(O)CHCH2CH2CH]*": "O to 1 Rh; C to 1 Rh (×2); C to 2 Rh"}, "along_the_path": {"before": {"eV_against_the_top_on_the_structures_mesh": -0.26, "parting_C14–H15_Å": 1.15, "bonded": "O to 1 Rh; C to 1 Rh (×3); H to 1 Rh"}, "top": {"eV_against_the_top_on_the_structures_mesh": 0.0, "parting_C14–H15_Å": 1.57, "bonded": "O to 1 Rh; C to 1 Rh (×2); C to 2 Rh; H to 1 Rh"}, "after": {"eV_against_the_top_on_the_structures_mesh": -0.56, "parting_C14–H15_Å": 2.98, "bonded": "O to 1 Rh; C to 1 Rh (×2); C to 2 Rh; H to 3 Rh"}}, "at_the_top": {"bonds_to_the_slab_Å": {"O1–Rh(s)": [1.93], "C4–Rh(s)": [2.1], "C12–Rh(s)": [2.1], "C14–Rh(s)": [2.09, 2.16], "H15–Rh(s)": [1.61]}, "own_bonds_Å": {"O1–C2": 1.42, "C2–C4": 1.52, "C4–C6": 1.52, "C6–C9": 1.54, "C9–C12": 1.52, "C12–C14": 1.48, "C14–C16": 1.53, "C2–C19": 1.54, "C16–C19": 1.54}, "bader_charge_e": -0.57, "bader_charges_e": {"O1": -0.92, "C2": 0.51, "C4": -0.11, "C6": 0.03, "C9": 0.04, "C12": -0.09, "C14": -0.18, "C16": 0.05, "C19": 0.04}, "work_function_eV": {"clean": 5.15, "with_it": 4.45}, "d_band_centre_of_the_bonded_atoms_when_clean_eV": -1.66, "largest_move_of_a_slab_atom_Å": 0.15, "wavenumbers_cm-1": "740i 72 98 109 180 186 233 259 282 311 357 417 444 458 510 511 569 599 622 680 762 785 793 831 834 891 916 948 962 971 999 1023 1075 1081 1118 1138 1172 1176 1203 1243 1246 1259 1273 1296 1317 1321 1331 1396 1403 1409 1440 1944 2791 2825 2869 2888 2890 2904 2908 2926 2950 2953 2990", "structure_Å": "O1 0.00 0.00 2.00; C2 -0.82 0.92 2.70; H3 -0.21 1.26 3.57; C4 -1.13 2.16 1.86; H5 -0.16 2.54 1.47; C6 -1.87 3.30 2.54; H7 -1.33 3.59 3.46; H8 -1.81 4.17 1.86; C9 -3.35 3.07 2.90; H10 -3.84 4.04 3.05; H11 -3.43 2.55 3.87; C12 -4.15 2.27 1.88; H13 -5.22 2.21 2.15; C14 -3.60 0.99 1.38; H15 -4.89 0.23 0.91; C16 -3.17 -0.15 2.30; H17 -2.85 -1.02 1.68; H18 -4.04 -0.50 2.88; C19 -2.05 0.21 3.29; H20 -2.45 0.83 4.10; H21 -1.69 -0.72 3.76; Rh(s) 0.04 -0.14 0.08; Rh(s) -2.06 1.55 0.08; Rh(s) -4.16 3.29 0.05; Rh(s) -4.49 0.70 -0.58"}}, "run_times": ["a search for a fragment's poses with the learned potential PET-MAD (93 atoms): 712 s on 16 vCPUs (AMD EPYC).", "a search for a step's saddles with the learned potential PET-MAD (93 atoms): 1,446 s on 16 vCPUs (Intel Xeon).", "rev-vdW-DF2 search for a saddle and its ends in our DFT code, with the learned potential PET-MAD choosing the steps, 2 runs (93 atoms): 473 to 1,170 s each on 16 vCPUs (Intel Xeon).", "rev-vdW-DF2 relaxation of a slab in our DFT code (72 atoms): 34 s on 16 vCPUs (AMD EPYC).", "rev-vdW-DF2 single point on a slab in our DFT code, with a search for lower electronic states, 3 runs (72 to 93 atoms): 25 to 705 s each on 16 vCPUs (AMD EPYC, Intel Xeon).", "r²SCAN+rVV10 single point on a slab in our DFT code, with a search for lower electronic states, 2 runs (72 to 93 atoms): 122 to 276 s each on 16 vCPUs (AMD EPYC, Intel Xeon).", "optB88-vdW single point on a slab in our DFT code, with a search for lower electronic states, 2 runs (72 to 93 atoms): 38 to 68 s each on 16 vCPUs (AMD EPYC).", "RPBE single point on a slab in our DFT code, with a search for lower electronic states, 2 runs (72 to 93 atoms): 29 to 71 s each on 16 vCPUs (AMD EPYC, Intel Xeon).", "searches for saddles and their ends with a learned potential, and not DFT (93 atoms): 18 s on one shared H100.", "rev-vdW-DF2 force constants of an adsorbate by finite differences in our DFT code, 4 runs (93 atoms): 656 to 1,094 s each on 16 vCPUs (AMD EPYC, Intel Xeon)."]}